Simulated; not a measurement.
{"fragment": "CHCHCHCH", "formula": "C4H4", "face": "tetragonal MoSi₂(112)", "about": "Part of a network of reactions for the thermal atomic layer deposition of MoSi2 on itself. The slab was cut from the crystal at rev-vdW-DF2's lattice (a = 3.215, c = 7.867 Å), and is 8.3 Å thick, with its lowest 57% of atoms held and Si outermost. In rev-vdW-DF2 it had the lowest surface energy of 19 endings of 9 low-index faces that aren't polar, each in its smallest cell, at chemical potentials midway between those of the film's equilibria with its two neighbouring solids. In rev-vdW-DF2's tests of this slab with Cl, CO and an adatom, a finer k-mesh than the energies' moved an energy of adsorption by up to 0.02 eV (1.8%), a wider cell (where the site was the same) by 0.03 eV (2.3%), and more held layers by 0.09 eV (7.4%), where the percentages are of those energies' mean size. Its outer atoms shift off their symmetric places, in patterns that lie within 0.02 eV a cell of one another. The film is taken to be this form of the crystal, though it may grow in another, or be amorphous.", "method": "Plane-wave PAW DFT. rev-vdW-DF2 made the structures and vibrations, from starts that learned potentials proposed, and r²SCAN+rVV10, optB88-vdW and RPBE are single points on those structures. optB88-vdW is close kin to rev-vdW-DF2, so their agreement shows little, and RPBE has no dispersion, so it binds large fragments too weakly. A star marks what is adsorbed. Each fragment is alone in its cell on a clean face, where a film that grows is crowded and rough. Energies are electronic, with no zero-point energy unless they say so. The slab is Mo24Si60, with its lowest 48 atoms held, in a cell of 1.24 nm² by 25 Å, with a dipole correction. Its k-mesh is 2×2 shifted for structures and 3×3 for energies, which are extrapolated from a Gaussian smearing of 0.2 eV. Each energy had a search for lower electronic states. rev-vdW-DF2's also tested for a magnet, and the other methods have spin only where it found one. Free molecules and solids were relaxed in rev-vdW-DF2 too, in cells and meshes of their own, and each method has one cutoff for them and the slab. Atoms count as bonded within 1.22 times the sum of their covalent radii plus 0.1 Å, and hollows of different stacking aren't told apart. Wavenumbers are with the slab held still, so by the reduced mass the stretch of a bond to one of its atoms is too low, by up to about half where that atom is much the lighter.", "search": "The learned potential PET-MAD relaxed 112 starts, which were made by docking it at random sites. It then tried 64 changes to the lowest. Another learned potential relaxed 144 more starts. DFT relaxed 5 of the proposed structures.", "known_errors": ["Against 9 binding energies of H, O and small molecules on Ru, Rh and Ir, derived from measurements, the mean absolute error was 0.33 eV (29% of the mean size) in rev-vdW-DF2, 0.49 (43%) in r²SCAN+rVV10, 0.33 (29%) in optB88-vdW and 0.29 (25%) in RPBE. In rev-vdW-DF2, all of them were too strong. RPBE's error is mostly that of NH₃ and two alkanes, which it binds too weakly or not at all. In rev-vdW-DF2, 7 differences between them of over 0.2 eV (0.61 on average) were 25% off, and 100% had the right sign. So rev-vdW-DF2 missed our pass mark (0.2 eV and 25%, with differences under 50% off and 85% right in sign). Trends between faces are barely tested. No measured case had a halogen, a precursor or a large ligand, or was on Mo or a compound.", "A random 75 early fragments were searched again, about three times as hard and from another seed. In rev-vdW-DF2 that found a state over 0.1 eV lower (3% of a mean formation energy) in 6 of them, by at most 0.8 eV. The larger ones among them had had about 50 to 65 starts on PET-MAD, where later ones have 112."], "first_starts_that_became_something_else_on_PET-MAD": {"CHCHCCH* + H*": 1, "cyclo[CHCHCHCH]*": 1}, "formation_energy_eV": {"reaction": "4 CH4(g) → CHCHCHCH* + 6 H2(g)", "rev-vdW-DF2": 4.14, "r²SCAN+rVV10": 4.6, "optB88-vdW": 4.11, "RPBE": 5.36, "range": "1.25 eV, 27% of their mean size (0.49 eV without RPBE)", "signs": "agree"}, "in_rev-vdW-DF2": {"bonded": "C to 1 Si; C to 1 Mo; C to 1 Mo and 1 Si", "bonds_to_the_slab_Å": {"C1–Si(s)": [1.88], "C5–Mo(s)": [2.58], "C7–Si(s)": [1.82], "C7–Mo(s)": [2.41]}, "own_bonds_Å": {"C1–H2": 1.09, "C1–C3": 1.34, "C3–H4": 1.1, "C3–C5": 1.48, "C5–H6": 1.1, "C5–C7": 1.41, "C7–H8": 1.1}, "bader_charge_e": -1.55, "bader_charges_e": {"C1": -0.69, "H2": 0.04, "C3": -0.04, "H4": 0.04, "C5": -0.13, "H6": 0.05, "C7": -0.88, "H8": 0.06}, "work_function_eV": {"clean": 4.58, "with_it": 4.2}, "d_band_centre_of_the_bonded_atoms_when_clean_eV": -0.28, "largest_move_of_a_slab_atom_Å": 0.2, "poses_and_their_eV_above_it_on_the_structures_mesh": [["C to 1 Si; C to 1 Mo; C to 1 Mo and 1 Si", 0.0], ["C to 1 Mo and 1 Si; C to 1 Mo; C to 1 Si", 0.0], ["C to 2 Si; C to 1 Si (×2)", 0.06], ["C to 2 Si; C to 1 Mo and 1 Si", 0.17], ["C to 2 Si (×2); C to 1 Mo (×2)", 0.25]], "structure_Å": "C1 0.00 0.00 1.95; H2 0.66 0.47 2.69; C3 -1.25 -0.37 2.29; H4 -1.64 -0.17 3.30; C5 -2.17 -1.10 1.39; H6 -3.22 -0.76 1.37; C7 -1.93 -2.46 1.15; H8 -1.03 -2.91 1.59; Si(s) 0.50 -0.12 0.14; Mo(s) -1.45 -1.58 -1.04; Si(s) -2.94 -3.48 0.01"}, "run_times": ["a search for a fragment's poses with the learned potential PET-MAD (92 atoms): 636 s on 16 vCPUs (AMD EPYC).", "relaxations with a learned potential, and not DFT (92 atoms): 22 s on one shared H100.", "rev-vdW-DF2 relaxation of a slab, 6 runs (84 to 92 atoms): 23 to 165 s each on 16 vCPUs (AMD EPYC).", "rev-vdW-DF2 single point on a slab, with a search for lower electronic states, 3 runs (84 to 92 atoms): 16 to 303 s each on 16 vCPUs (AMD EPYC, Intel Xeon).", "r²SCAN+rVV10 single point on a slab, with a search for lower electronic states, 2 runs (84 to 92 atoms): 92 to 214 s each on 16 vCPUs (AMD EPYC, Intel Xeon).", "optB88-vdW single point on a slab, with a search for lower electronic states, 2 runs (84 to 92 atoms): 29 to 108 s each on 16 vCPUs (AMD EPYC, Intel Xeon).", "RPBE single point on a slab, with a search for lower electronic states, 2 runs (84 to 92 atoms): 41 to 130 s each on 16 vCPUs (AMD EPYC, Intel Xeon).", "rev-vdW-DF2 force constants of an adsorbate by finite differences in the DFT code, 2 runs (92 atoms): 260 to 263 s each on 16 vCPUs (AMD EPYC)."]}